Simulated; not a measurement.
{"series": "dissociative adsorption, as the site changes (reaction: GeH₄(g) → GeH₃* + H*; crystal: Si; face: (001)-2×1 with rebonded SB steps; cover of the other sites: none)", "what_changes": "the site", "about": "These values are gathered from the members' own records, and the series may have further members that aren't given here. A pair of members is compared in the methods that have both. The methods disagree on it if two put it in opposite orders, each by more than any stated margin, and it's otherwise too close to tell if one is within that margin. Signs are counted likewise. A percentage is null where the mean size is within the margin. Agreement between methods doesn't show that they're right.", "quantities": [{"quantity": "the adsorption energy, in eV", "methods_and_checks": ["Plane-wave PAW DFT on slabs in the DFT code, with no zero-point terms. A learned potential proposed the structures, r²SCAN+rVV10 converged them, and any other method is a single point on those. This sort of step missed our check against measurements. Against 3 measured activation energies of hydrides' and HCl's sticking on Si(001) and Ge(001), with zero-point terms added and the lowest of our mechanisms for each, r²SCAN+rVV10 was off by 0.33 eV on average (98% of their mean size), and too low in each. On the same structures the error was 0.26 eV (77%) in HSE06-D3(BJ), 0.21 eV (62%) in rev-vdW-DF2, 0.19 eV (57%) in RPBE. An apparent activation energy of sticking is only a rough measure of the saddle's energy from the gas. RPBE has no dispersion term, so can put a state that dispersion binds, as it does a large adsorbed molecule, far too high. The methods' agreement is therefore also counted without it."], "members": [{"member": "at the two atoms of the upper terrace's last dimer (bare Si and bare Si)", "note": "Its own record lists a doubt.", "r²SCAN+rVV10": -0.5, "HSE06-D3(BJ)": -0.61, "rev-vdW-DF2": -0.47, "RPBE": -0.03}, {"member": "at two neighbouring rebonded atoms at a step's foot (bare Si and bare Si)", "note": "Its own record lists a doubt.", "r²SCAN+rVV10": -0.55, "HSE06-D3(BJ)": -0.69, "rev-vdW-DF2": -0.5, "RPBE": -0.02}], "agreement": {"margin": 0.03, "all methods but RPBE": {"on_each_member's_sign": {"agree": 2, "disagree": 0}, "on_each_pair's_order": {"agree": 0, "disagree": 0, "too_close_to_tell": 1}}, "all methods": {"on_each_member's_sign": {"agree": 0, "disagree": 0, "too_close_to_tell": 2}, "on_each_pair's_order": {"agree": 0, "disagree": 0, "too_close_to_tell": 1}}, "HSE06-D3(BJ) against r²SCAN+rVV10": {"on_each_member's_sign": {"agree": 2, "disagree": 0}, "on_each_pair's_order": {"agree": 1, "disagree": 0}, "mean_difference": -0.125, "mean_absolute_difference_as_percent_of_the_mean_size": 23.8, "mean_absolute_difference_in_changes_between_members_as_percent_of_their_mean_size": 60.0}, "rev-vdW-DF2 against r²SCAN+rVV10": {"on_each_member's_sign": {"agree": 2, "disagree": 0}, "on_each_pair's_order": {"agree": 0, "disagree": 0, "too_close_to_tell": 1}, "mean_difference": 0.04, "mean_absolute_difference_as_percent_of_the_mean_size": 7.6, "mean_absolute_difference_in_changes_between_members_as_percent_of_their_mean_size": 40.0}, "RPBE against r²SCAN+rVV10": {"on_each_member's_sign": {"agree": 0, "disagree": 0, "too_close_to_tell": 2}, "on_each_pair's_order": {"agree": 0, "disagree": 0, "too_close_to_tell": 1}, "mean_difference": 0.5, "mean_absolute_difference_as_percent_of_the_mean_size": 95.2, "mean_absolute_difference_in_changes_between_members_as_percent_of_their_mean_size": 120.0}}}, {"quantity": "the reaction energy, in eV", "methods_and_checks": ["Plane-wave PAW DFT on slabs in the DFT code, with no zero-point terms. A learned potential proposed the structures, r²SCAN+rVV10 converged them, and any other method is a single point on those. This sort of step missed our check against measurements. Against 3 measured activation energies of hydrides' and HCl's sticking on Si(001) and Ge(001), with zero-point terms added and the lowest of our mechanisms for each, r²SCAN+rVV10 was off by 0.33 eV on average (98% of their mean size), and too low in each. On the same structures the error was 0.26 eV (77%) in HSE06-D3(BJ), 0.21 eV (62%) in rev-vdW-DF2, 0.19 eV (57%) in RPBE. An apparent activation energy of sticking is only a rough measure of the saddle's energy from the gas. RPBE has no dispersion term, so can put a state that dispersion binds, as it does a large adsorbed molecule, far too high. The methods' agreement is therefore also counted without it."], "members": [{"member": "at the two atoms of the upper terrace's last dimer (bare Si and bare Si)", "note": "Its own record lists a doubt.", "r²SCAN+rVV10": -2.27, "HSE06-D3(BJ)": -2.38, "rev-vdW-DF2": -2.06, "RPBE": -1.75}, {"member": "at two neighbouring rebonded atoms at a step's foot (bare Si and bare Si)", "note": "Its own record lists a doubt.", "r²SCAN+rVV10": -2.57, "HSE06-D3(BJ)": -2.63, "rev-vdW-DF2": -2.28, "RPBE": -1.91}], "agreement": {"margin": 0.03, "all methods but RPBE": {"on_each_member's_sign": {"agree": 2, "disagree": 0}, "on_each_pair's_order": {"agree": 1, "disagree": 0}}, "all methods": {"on_each_member's_sign": {"agree": 2, "disagree": 0}, "on_each_pair's_order": {"agree": 1, "disagree": 0}}, "HSE06-D3(BJ) against r²SCAN+rVV10": {"on_each_member's_sign": {"agree": 2, "disagree": 0}, "on_each_pair's_order": {"agree": 1, "disagree": 0}, "mean_difference": -0.085, "mean_absolute_difference_as_percent_of_the_mean_size": 3.5, "mean_absolute_difference_in_changes_between_members_as_percent_of_their_mean_size": 16.7}, "rev-vdW-DF2 against r²SCAN+rVV10": {"on_each_member's_sign": {"agree": 2, "disagree": 0}, "on_each_pair's_order": {"agree": 1, "disagree": 0}, "mean_difference": 0.25, "mean_absolute_difference_as_percent_of_the_mean_size": 10.3, "mean_absolute_difference_in_changes_between_members_as_percent_of_their_mean_size": 26.7}, "RPBE against r²SCAN+rVV10": {"on_each_member's_sign": {"agree": 2, "disagree": 0}, "on_each_pair's_order": {"agree": 1, "disagree": 0}, "mean_difference": 0.59, "mean_absolute_difference_as_percent_of_the_mean_size": 24.4, "mean_absolute_difference_in_changes_between_members_as_percent_of_their_mean_size": 46.7}}}]}